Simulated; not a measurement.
{"formula": "LaMoO4Cl", "space_group": "P2_1/c", "property": "spin–orbit splittings at the band edges", "method": {"name": "r²SCAN with spin–orbit coupling", "program": "dft", "known_error": "In our tests on 11 semiconductors with no atom heavier than tellurium, r²SCAN's split-off energies were typically 5% under the measured ones (in Carrier and Wei, arXiv:cond-mat/0403409), while its gaps are usually too narrow, and its spin splittings have had only one test against measurement (Sakano et al., arXiv:1205.3005)."}, "notes": ["The bands, and so the gap, were made self-consistent with spin–orbit coupling, with no atom moved.", "The crystal has an inversion, which with time reversal keeps every level twofold, so no band's spins are split.", "Coordinates of k are in the reciprocal axes of the conventional cell.", "The remaining notes are on the crystal's structure and ground state.", "In a wide-gap oxide of Ti, V, Nb, Ta, Mo or W, the gap in r²SCAN is typically 0 to 15% below the measured edge of absorption, by our tests."], "caution": "The crystal's structure or ground state is in some doubt; see the notes after the results.", "structure": {"cell": {"a": 19.237, "b": 5.837, "c": 8.022, "beta": 90.04}, "sites": [["La", "4e", 0.1045, 0.199, 0.1273], ["La", "4e", 0.3956, 0.7002, 0.3781], ["Mo", "4e", 0.1789, 0.7477, 0.4127], ["Mo", "4e", 0.3212, 0.2435, 0.6618], ["O", "4e", 0.1332, 0.0175, 0.4012], ["O", "4e", 0.1357, 0.0101, 0.8462], ["O", "4e", 0.1728, 0.6857, 0.6282], ["O", "4e", 0.2321, 0.2402, 0.6205], ["O", "4e", 0.2681, 0.7337, 0.8741], ["O", "4e", 0.327, 0.1841, 0.8777], ["O", "4e", 0.3641, 0.5182, 0.651], ["O", "4e", 0.3673, 0.5095, 0.0969], ["Cl", "4e", 0.0117, 0.7393, 0.6244], ["Cl", "4e", 0.4882, 0.2401, 0.8727]], "relaxed_in": "r²SCAN", "starting_structure": "a calculated one from the Materials Project"}, "values": {"r²SCAN_gap_without_the_coupling_eV": 3.24, "r²SCAN_gap_with_the_coupling_eV": 3.23, "valence_top_at": "Γ", "conduction_bottom_at": "near k = (0, 0.04, 0)", "valence_spin_splitting_meV": 0, "valence_spin_splitting_coefficient_α_eV_Å": 0, "conduction_spin_splitting_meV": 0, "conduction_spin_splitting_coefficient_α_eV_Å": 0}, "ground_state": {"method": "r²SCAN", "program": "dft", "energy_above_hull_meV_per_atom": 0, "magnetic_order": "none"}, "notes_on_the_results": {"notes": ["Without the coupling, neither edge is a threefold level that lies clear of the other bands, so no split-off energy is given.", "The remaining notes are on the crystal's structure and ground state.", "Learned potentials relaxed some other structures of this formula and put them higher, and DFT didn't calculate them, so one may still be lower."]}, "run_times": {"this_property": ["r²SCAN+SOC single point with band energies (56 atoms, 12 k-points, with a search for the band edges over many further k-points): 60 s on 16 vCPUs (AMD EPYC)."]}}